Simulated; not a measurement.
{"formula": "CsK2Bi2Br9", "space_group": "P321", "property": "refractive index and optical absorption", "method": {"name": "r²SCAN+rVV10 by independent particles, moved to HSE06's gap, without excitons, local fields, phonons or spin–orbit coupling", "program": "dft", "known_error": "In our tests on 54 crystals with direct gaps over 1.2 eV, it missed the refractive index measured below the gap by 3% on average, while Abbe numbers were about a quarter too high, and absorption near the edge was often only half the measured."}, "notes": ["If p, d or f levels of Bi form a band edge, spin–orbit coupling mixes them, which can shrink the spread between polarisations.", "The onsets share the error of HSE06's gap. In our tests on 56 compounds of Tl, Pb or Bi, HSE06 without spin–orbit coupling missed the measured gap by 0.5 eV on average, and was usually too wide.", "The remaining notes are on the crystal's structure and ground state.", "Without spin–orbit coupling, the gap in r²SCAN+rVV10 of a compound of Pb, Bi or Po can be far wider than the real one, as it is in PbTe and Bi₂Te₃.", "With spin–orbit coupling a gap in r²SCAN+rVV10 is usually too narrow, so it needn't be nearer the real one than the gap without."], "caution": "Some of these results are doubtful; see the notes after them.", "values": {"refractive_index_at_long_wavelengths": 2.05, "electronic_permittivity": 4.22, "refractive_index_at_589_nm": 2.19, "refractive_index_at_589_nm_by_polarisation": {"across c": 2.18, "along c": 2.21}, "birefringence_at_long_wavelengths": 0.025, "birefringence_at_589_nm": 0.034, "abbe_number": 9.6, "onset_of_direct_absorption_at_1_per_μm_eV": 3.18, "onset_above_band_gap_eV": 0.05, "onset_of_direct_absorption_at_10_per_μm_eV": 3.48, "direct_absorption_at_589_nm_per_μm": 0, "efficiency_of_an_ideal_solar_cell_0.5_μm_thick_by_direct_absorption_percent": 2.8}, "structure": {"cell": {"a": 7.822, "c": 9.803}, "sites": [["Cs", "1a", 0, 0, 0], ["K", "2d", "1/3", "2/3", 0.3685], ["Bi", "2d", "1/3", "2/3", 0.8087], ["Br", "3e", 0.4787, 0, 0], ["Br", "6g", 0.1458, 0.8166, 0.6561]], "relaxed_in": "r²SCAN+rVV10", "starting_structure": "a calculated one, made by putting other elements into a structure from the Materials Project or the Crystallography Open Database and relaxing it with the learned potential PET-OMat"}, "ground_state": {"method": "r²SCAN+rVV10", "program": "dft", "energy_above_hull_meV_per_atom": 48, "magnetic_order": "none"}, "notes_on_the_results": {"notes": ["Every transition is moved up by 0.36 eV, which makes the least direct gap 3.14 eV, as in HSE06. That is also its band gap, to within 0.02 eV.", "The transition across r²SCAN+rVV10's least direct gap, at Γ, is allowed: its Kane energy 2|p|²/m is 2.45 eV, as a mean over polarisations (0.00 across c and 7.3 along c).", "Some polarisation reaches 1 per μm at 3.14 eV, and at 3.40 eV all of them do, a spread of 0.26 eV. By axis, it is first reached at 3.40 eV across c and 3.14 eV along c.", "Up to 10 eV, the mean ε₂, smoothed by 0.1 eV, has peaks of 6.7 at 4.2 eV, 5.4 at 5.1 eV and 4.1 at 8.4 eV.", "Sunlight (AM1.5G) offers 1.2 mA/cm² above the band gap of 3.13 eV, of which a film 500 nm thick on a mirror, with no reflection at its front, absorbs 1.1. With only the radiative loss of a perfect absorber with that gap, a film's efficiency would be 2.8%.", "Spin–orbit coupling, which is left out, narrows the least direct gap by 0.80 eV, and may move the onsets by as much. The Abbe number would be lower, with the edge so near to blue light. A solar cell's efficiency could be far from this one.", "The remaining notes are on the crystal's structure and ground state.", "The crystal's relaxation moved far from the starting structure."]}, "run_times": {"this_property": ["HSE06 single point with band energies (14 atoms, 18 k-points, bands at 4 k-points): 54 s on 16 vCPUs (Intel Xeon).", "r²SCAN+rVV10 single point with independent-particle optics (14 atoms, 36 k-points, 148 bands, k·p interpolation between the k-points): 99 s on 4 vCPUs (Intel Xeon).", "r²SCAN+rVV10 single point with independent-particle optics (14 atoms, 36 k-points, 1 k-point for the optics, 35 empty bands): 46 s on 4 vCPUs (Intel Xeon).", "Together these used 24 vCPU-minutes."]}}